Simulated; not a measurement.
{"molecule": "FeBr2(CO)", "what": "The cross section and rate for the ionisation of dibromo(carbonyl)iron by electrons, with its polarisability, in the gas", "formula": "CBr2FeO", "ligands": {"CO": "carbonyl"}, "about": "Each species is calculated as one molecule in vacuum, in its lowest form found. Molecules are chosen to fill series, and some have never been made.", "series": ["The ions of MBr2(CO), in the gas", "The ions of Fe(CO)X2, in the gas", "The ions of FeBrₙ(CO), in the gas", "The ions of FeBr2(CO)ₙ, in the gas"], "method": {"structure": "The lowest form found of the neutral, a quintet, from starts that the learned potential OrbMol-v2 proposed. It was relaxed in ωB97X-D3(BJ), in PySCF.", "cross_section": "The binary-encounter-Bethe (BEB) model of Kim and Rudd (Phys. Rev. A 50, 3954), a formula with no fitted constant, on the binding and kinetic energies of Hartree–Fock orbitals from PySCF 2.15.1. Those are in def2-TZVP. The level with the largest share (95%) of the orbital that ωB97X-D3(BJ)'s ion lacks is moved to ωB97M-V's vertical ionisation energy, as is any that lies above that, and the others keep Hartree–Fock's energies, which are often too deep. The rates depend strongly on those levels, so they're rougher than the peak. It's the total over all the ions that a collision gives, but leaves out excitation followed by autoionisation. Orbitals of like energies are listed together. Atoms beyond Ne have that basis uncontracted, and SBKJC core potentials, after Huo and Kim (Chem. Phys. Lett. 319, 576). Ionisation from those cores is left out.", "on_G₀W₀'s_levels": "The same sum, on ωB97X-D3(BJ)'s orbitals in that basis, with their binding energies from PySCF's G₀W₀ (density-fitted, by analytic continuation), and with no level moved. Each estimates a band of the photoelectron spectrum, without spin–orbit coupling, though beyond about 20 eV a real band often breaks up into satellites. Levels that DFT puts deeper than 40 eV only keep DFT's energies, and are marked so. A level's make-up is Löwdin's, in the free atoms' orbitals. Each spin has levels of its own, which only roughly stand for the ion's multiplets.", "dipole_and_polarisability": "ωB97M-V without its VV10 term, in PySCF, with all electrons in x2c-TZVPPall and diffuse functions. The polarisability is the electronic part alone, from the dipole in small static fields."}, "checks_against_measurements": ["On 1 measured peak cross section of a transition metal's compound, BEB on Hartree–Fock's levels is off by 0.30 Å² (2.0%), but that is too few to judge. BEB on G₀W₀'s levels is off by 9.7%.", "The rates, and the cross sections away from the peak, aren't checked.", "On 23 measured first photoelectron bands of transition metals' compounds (mostly closed shells), G₀W₀ is off by a mean of 0.25 eV (2.6%) and at most 0.7 eV, which passes the limit of 5% that was set beforehand. Their deeper levels aren't checked.", "On 16 measured polarisabilities (of hydrides, halides, three metallocenes and OsO4), ωB97M-V is off by a mean of 0.31 Å³ (3.6%), which passes the limit of 6% that was set beforehand, as do its trends. It had no case like this one, so this counts as unchecked."], "doubts": ["Some of these results are doubtful; see the notes after them."], "vertical_ionisation_energy_eV": {"ωB97M-V": 9.65, "PBE0-D3(BJ)": 9.3, "r²SCAN-D4": 8.99, "B2GP-PLYP-D3(BJ)": 9.43, "CCSD(T)": 9.3}, "Hartree–Fock_orbitals_[binding_eV,kinetic_eV,electrons]": [[10.9, 23.7, 2], [11.0, 25.7, 1], [11.2, 17.9, 5], [12.0, 20.5, 2], [12.4, 28.5, 1], [13.0, 22.0, 1], [13.8, 174.5, 1, "moved to the ionisation energy"], [17.7, 107.6, 1], [18.0, 187.7, 1], [18.9, 43.0, 1], [19.3, 68.4, 1], [19.4, 56.1, 3], [20.1, 175.6, 2], [20.3, 196.4, 1], [21.0, 142.3, 1], [23.8, 72.2, 2], [27.3, 13.9, 3], [27.5, 17.4, 1], [43.5, 79.1, 2], [68.9, 102.2, 1], [70.7, 102.8, 2], [82.0, 105.0, 2], [84.1, 106.1, 1], [111.6, 55.8, 1], [122.1, 56.8, 1], [311.3, 436.2, 2], [564.4, 794.4, 2]], "BEB_cross_section_Å²": {"10 eV": 0.0065, "12 eV": 0.531, "15 eV": 2.67, "20 eV": 5.63, "30 eV": 9.59, "50 eV": 12.7, "70 eV": 13.2, "100 eV": 12.8, "200 eV": 10.2, "500 eV": 6.13, "1000 eV": 3.78}, "its_peak": {"eV": 70, "Å²": 13.2}, "BEB_rate_coefficient_for_Maxwellian_electrons_m³_per_s": {"kT = 2 eV": {"value": 3.7e-16, "with_the_methods'_highest_and_lowest_ionisation_energies": [3.7e-16, 3.8e-16]}, "kT = 3 eV": {"value": 3.1e-15, "with_the_methods'_highest_and_lowest_ionisation_energies": [3.1e-15, 3.2e-15]}, "kT = 5 eV": {"value": 2e-14, "with_the_methods'_highest_and_lowest_ionisation_energies": [2e-14, 2e-14]}, "kT = 10 eV": {"value": 9.9e-14, "with_the_methods'_highest_and_lowest_ionisation_energies": [9.9e-14, 1e-13]}}, "on_G₀W₀'s_levels": {"G₀W₀_levels_[binding_eV,kinetic_eV,electrons,make-up]": [[10.1, 138.0, 1, "76% Fe 3d, 22% Br 4p"], [10.2, 51.3, 2, "78% Br 4p"], [10.3, 35.7, 2, "94% Br 4p"], [10.6, 19.2, 1, "96% Br 4p"], [10.7, 22.8, 2, "91% Br 4p"], [10.9, 19.1, 1, "97% Br 4p"], [11.4, 22.8, 2, "94% Br 4p"], [11.5, 40.6, 1, "74% Br 4p"], [12.4, 30.8, 1, "76% Br 4p"], [12.6, 187.8, 1, "98% Fe 3d"], [13.3, 172.4, 1, "82% Fe 3d"], [14.2, 179.6, 2, "93% Fe 3d"], [14.6, 148.7, 1, "75% Fe 3d"], [16.8, 44.9, 1, "37% C 2s, 32% C 2p"], [17.3, 65.6, 1, "29% C 2s, 27% C 2p"], [18.3, 55.9, 4, "68% O 2p, 28% C 2p"], [21.1, 71.8, 2, "57% O 2p, 20% O 2s"], [23.5, 14.4, 4, "94% Br 4s"], [37.4, 80.3, 2, "57% O 2s"], [62.9, 102.6, 3, "100% Fe 3p", "DFT's"], [67.9, 104.4, 2, "100% Fe 3p", "DFT's"], [69.3, 105.0, 1, "100% Fe 3p", "DFT's"], [98.4, 55.7, 1, "99% Fe 3s", "DFT's"], [103.5, 56.4, 1, "99% Fe 3s", "DFT's"], [284.7, 435.4, 2, "99% C 1s", "DFT's"], [527.5, 793.7, 2, "100% O 1s", "DFT's"]], "BEB_cross_section_Å²": {"12 eV": 0.854, "15 eV": 3.0, "20 eV": 6.1, "30 eV": 10.4, "50 eV": 13.8, "70 eV": 14.5, "100 eV": 14.1, "200 eV": 11.4, "500 eV": 6.92, "1000 eV": 4.27}, "its_peak": {"eV": 74, "Å²": 14.5}, "BEB_rate_coefficient_for_Maxwellian_electrons_m³_per_s": {"kT = 2 eV": 4.5e-16, "kT = 3 eV": 3.6e-15, "kT = 5 eV": 2.2e-14, "kT = 10 eV": 1.1e-13}, "agreement": "Its first level, at 10.09 eV, is 4% above ωB97M-V's vertical ionisation energy without its spin–orbit shift. Its peak is 10% above that on Hartree–Fock's levels, and its rate at kT = 3 eV is 16% above theirs."}, "in_ωB97M-V": {"dipole_moment_D": 3.04, "mean_polarisability_Å³": 12.9}, "atoms_in_ωB97X-D3(BJ)_Å": "Fe 0.000 0.000 0.000; Br 1.735 -0.059 -1.510; Br -1.847 -0.888 1.044; C 0.231 1.922 0.947; O 0.348 2.924 1.434", "notes_on_the_results": {"doubts": ["ωB97M-V is 0.35 eV from CCSD(T) for the vertical ionisation energy, so the main value is unsure."]}, "run_times": ["ωB97X-D3(BJ) relaxations of a neutral species, with its vibrations, and its single points in four functionals and with spin–orbit coupling, and its ions at that structure, its Hartree–Fock orbitals and its dipole in small fields, in PySCF (5 atoms): 3,394 s on 4 vCPUs (AMD EPYC).", "ωB97X-D3(BJ) single points of a neutral and its cation, with the neutral's Hartree–Fock orbitals and G0W0 levels, in PySCF (5 atoms): 124 s on 4 vCPUs (AMD EPYC)."]}